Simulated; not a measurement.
{"formula": "MgAl2O4", "space_group": "Cmcm", "property": "point defect", "of": {"defect": "interstitial O"}, "method": {"name": "HSE06 supercell at one k-point, with the atoms held where r²SCAN left them after a search in PBEsol, and corrected for its size", "program": "VASP 6.6.1, with our DFT code for the band gap and the permittivities, and pydefect 0.10.1 for the correction", "known_error": "This sort of defect wasn't checked systematically, but donors' levels deeper than 0.1 eV were 0.3 eV from measured ones on average, and anion vacancies' 0.5 eV."}, "notes": ["Charges from 0 to −2 were calculated, in a supercell of 112 atoms whose images lie 10.7 Å apart. There, at one mean-value k-point, away from Γ, VASP relaxed nine defect structures with PBEsol, and then, with r²SCAN, the best at each charge that the defect held. A relaxation stops, often at its first step in the second functional, once it is predicted to gain under 4 meV more in the first or 8 meV in the second, and that gain is counted. One that runs out of steps may have up to 50 meV left. The size correction (after Kumagai and Oba) uses a static permittivity of 11.5 to 18.4 by axis.", "Each charge's spin was chosen in PBEsol, at a k-point that splits degenerate levels, so a higher one may be the true one. Only its likeliest places were calculated, so a lower one may have been missed. Only the nearest neighbours are listed, so longer bonds may be left out.", "The remaining notes are on the crystal's structure and ground state.", "The gap in r²SCAN is typically 20 to 30% too narrow, by our tests."], "caution": "Some of these results are doubtful; see the notes after them.", "structure": {"cell": {"a": 2.775, "b": 9.17, "c": 9.372}, "sites": [["Mg", "4c", 0, 0.1113, 0.25], ["Al", "8f", 0, 0.3656, 0.0731], ["O", "4a", 0, 0, 0], ["O", "4c", 0, 0.4518, 0.25], ["O", "8f", 0, 0.2699, 0.6101]], "relaxed_in": "r²SCAN", "starting_structure": "a calculated one from the Open Quantum Materials Database"}, "values": {"host_band_gap_eV": 7.12, "stable_charges": [0, -1, -2], "further_charges_may_be_stable": true, "transition_levels": [{"charges": "0/-1", "above_valence_band_eV": 4.3, "below_conduction_band_eV": 2.82}, {"charges": "-1/-2", "above_valence_band_eV": 5.34, "below_conduction_band_eV": 1.78}]}, "ground_state": {"method": "r²SCAN", "program": "our DFT code", "energy_above_hull_meV_per_atom": 97, "magnetic_order": "none"}, "notes_on_the_results": {"notes": ["VASP then ran HSE06 on three of the defect's structures and on the perfect cell, with the atoms held. Those are the states that were stable in r²SCAN or might become so, and the hybrid hasn't tested any other charge. The valence-band top is the perfect cell's highest level, moved by r²SCAN's step from its k-point to the true top, and the gap of 7.1 eV is HSE06's by our DFT code.", "As the Fermi level rises through the gap, the defect's charge goes from 0 to −1, then −2. (0/−1) lies 4.30 eV above the valence-band top and 2.82 eV below the conduction-band bottom. (−1/−2) lies 5.34 eV above the valence-band top and 1.78 eV below the conduction-band bottom. No positive state was found to be stable in the gap.", "Counting from the valence-band top, the study from r²SCAN's energies, in the same gap, has (0/−1) at 4.27 eV; (−1/−2) at 5.59 eV.", "At a charge of −2, it has 3 Al at 1.86 to 1.93 Å, 1 Mg at 1.87 Å and 3 O at 2.08 to 2.13 Å. At a charge of −1, with one unpaired electron and 89% of the atoms' spin on two O, it has 2 Al at 1.76 Å, 1 O at 1.82 Å and 1 Mg at 2.01 Å, and one O atom has moved 0.9 Å away from it. At a charge of 0, it has 1 O at 1.42 Å, and one O atom has moved 0.7 Å away from it.", "At a charge of 0, HSE06 leaves a force of 1.3 eV/Å, net of any in the perfect cell, on an atom, so that state might gain up to some tenths of an eV by relaxing.", "No run was made at a positive charge, since the search stops where PBEsol shows no level of the defect's own for more holes, so such a state isn't ruled out.", "HSE06 often makes so wide a gap too narrow, by a few tenths of an eV or, in the widest, by over 2 eV, so levels may lie further from one edge or both than is given, and one just inside the true gap may be missed.", "The remaining notes are on the crystal's structure and ground state.", "The crystal lies 97 meV per atom above another structure of this formula, a measured one (COD 9005807) in space group Fd-3m."]}, "run_times": {"this_property": ["Our DFT code, r²SCAN single point (14 atoms, 80 k-points): 6 s on 4 vCPUs (AMD EPYC).", "Our DFT code, HSE06 single point with band energies (14 atoms, 40 k-points, bands at 3 k-points): 22 s on 16 vCPUs (AMD EPYC).", "Our DFT code, r²SCAN single point with band energies (14 atoms, 225 k-points, bands at 4 k-points): 14 s on 4 vCPUs (Intel Xeon).", "Our DFT code, r²SCAN DFPT Γ-point phonons, permittivity and Born charges with their ground state (14 atoms, 80 k-points, further k-points of its own for the field's response): 14 s on 16 vCPUs (AMD EPYC).", "pydefect, finite-size charge corrections, 8 runs: 2 to 3 s each on 4 vCPUs, summing to 19 s.", "Its runs, timed or not, include those on the perfect crystal, and the semilocal search for the defect's structures."]}}